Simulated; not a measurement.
{"formula": "Ba3Sn5", "space_group": "Cmcm", "property": "surface energy and work function", "of": {"face": "(1 1 0)", "termination": "Sn, with Ba at 0.91 Å beneath it as cut"}, "method": {"name": "r²SCAN on a slab", "program": "dft", "known_error": "In our r²SCAN tests, work functions were 0.2 eV too low on average and up to 0.7 (37 faces of 16 crystals), and five elements' mean surface energies within 21% of measurement; compounds' are untested."}, "notes": ["The surface stress is rough: in our test on one face of a metal, it went from 0.8 to 1.9 N/m with the mesh and the thickness.", "The cut breaks 22.3 Ba–Sn (3.60 to 3.93 Å) bonds per nm², for the two new faces together.", "The slab is bare and stoichiometric. A learned potential (PET-OMat) chose its cut and starting positions, from which r²SCAN relaxed it. A reconstruction may have been missed, and no other thickness was tried.", "The values leave out spin–orbit coupling."], "structure": {"cell": {"a": 11.116, "b": 9.123, "c": 11.231}, "sites": [["Ba", "4c", 0, 0.1506, 0.25], ["Ba", "8e", 0.2946, 0, 0], ["Sn", "4c", 0, 0.5542, 0.25], ["Sn", "8f", 0, 0.194, 0.5618], ["Sn", "8g", 0.1906, 0.7876, 0.25]], "relaxed_in": "r²SCAN", "starting_structure": "a measured one from the Crystallography Open Database", "slab": {"atoms": 32, "thickness_A": 14.1, "surface_cell": {"a": 7.19, "b": 11.23, "gamma": 90.0}}}, "values": {"surface_energy_J_per_m2": 0.6, "work_function_eV": 2.9, "tensile_surface_stress_averaged_over_directions_N_per_m": 0.1, "outer_atoms_move_out_from_slab_middle_A": {"Sn": -0.05}}, "ground_state": {"method": "r²SCAN", "program": "dft", "energy_above_hull_meV_per_atom": 11, "magnetic_order": "none"}, "notes_on_the_results": {"notes": ["Another cut of this face gives 0.48 J/m²."]}, "run_times": {"this_property": ["The learned potential PET-OMat, first guess at the structure, which DFT may not use (16 atoms): 8 s on 4 vCPUs (AMD EPYC).", "The learned potential PET-OMat, screening and relaxations of candidate slabs, 3 runs (at most 112 atoms): from 26 s (1 face) to 4.1 min (14 faces) on 16 vCPUs (Intel Xeon), summing to 5.2 min.", "r²SCAN relaxation in a fixed cell (32 atoms, 18 k-points, cell with vacuum, 5 steps): 51 s on 16 vCPUs (AMD EPYC).", "r²SCAN relaxation in a fixed cell (32 atoms, 24 k-points, cell with vacuum, 5 steps): 4 s on one H100 GPU.", "r²SCAN single point (32 atoms, 40 k-points, cell with vacuum): 4 s on one H100 GPU.", "r²SCAN single point, 3 runs: from 3.1 min (16 atoms, 440 k-points) to 4.4 min (32 atoms, 40 k-points, cell with vacuum) on 4 vCPUs (Intel Xeon), summing to 11 min.", "r²SCAN relaxation in a fixed cell, 4 runs (cell with vacuum): from 74 s (16 atoms, 36 k-points, 5 steps) to 3.0 min (32 atoms, 18 k-points, 9 steps) on 16 vCPUs, summing to 7.6 min.", "r²SCAN single point, 6 runs: from 32 s (16 atoms, 384 k-points) to 4.5 min (32 atoms, 32 k-points, cell with vacuum) on 16 vCPUs (Intel Xeon), summing to 10 min.", "Together these used 7.1 vCPU-hours and 9 s of an H100.", "These runs were for 6 cuts of its faces together."]}}